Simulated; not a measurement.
{"formula": "TlLaSe2", "space_group": "P6_3/mmc", "property": "orbital make-up of the electronic states", "method": {"name": "r²SCAN+rVV10, with Löwdin's projections of the states", "program": "our DFT code", "known_error": "In our tests on 61 crystals, our DFT code and VASP agreed within 0.05 eV on a centre and 1 point on a share nine times in ten, but another choice of orbitals often changes a share by 10 to 60% of itself, and typically moves a centre by 0.1 eV, or by 0.3 for an early metal's d and 0.7 for a metal's p."}, "notes": ["Our DFT code projects the states on free atoms' orbitals, made orthogonal by Löwdin's method, and our own script averages over energy, so counts and shares are approximate.", "A shell's centre is the mean energy of the middle 80% of its filled states, over all its element's atoms, and its marks are the means around their 10% and 90% points. Its count includes its share of the bonds, so a formally empty shell has one too.", "Energies are from the valence-band top, and states are counted down to −12 eV, or −17 for Tl 6s, Tl 6p, La 5d and Se 4p. A shell may have gaps between its marks, so its centre is a mean and needn't be a level. Weight in a distant band can pull a mark far out, and the centre too.", "The shares of the highest filled and the lowest empty state are means over any states that are degenerate with them. Those within 0.3 eV can differ, since a flatter band nearby can outweigh that state.", "The rest of the states lies in shells that aren't named, such as most elements' outer s, or in no orbital, as between the atoms. Most metals' empty p shells aren't projected on, so their neighbours' counts and shares take in part of that weight.", "The d shell of La is wide enough to take in part of the neighbours' states, so its weight in the filled states can be too high.", "The f shell of La is empty in the free atom, so its count is mixed in from other states, and its weight in the filled states depends much on the projection.", "r²SCAN puts the empty f levels of La too low, so their share of the lowest empty states can be too high.", "These states are calculated without spin–orbit coupling, which would split Se 4p and Tl 6p.", "The remaining notes are on the crystal's structure and ground state.", "The gap in r²SCAN+rVV10 is typically 20 to 30% too narrow, by our tests.", "With spin–orbit coupling a gap in r²SCAN+rVV10 is usually too narrow, so it needn't be nearer the real one than the gap without."], "structure": {"cell": {"a": 4.373, "c": 15.337}, "sites": [["Tl", "2c", "1/3", "2/3", 0.25], ["La", "2a", 0, 0, 0], ["Se", "4f", "1/3", "2/3", 0.6071]], "relaxed_in": "r²SCAN+rVV10", "starting_structure": "a calculated one from the Alexandria database"}, "values": {"filled_shells": {"Tl 6s": {"electrons_per_atom": 1.9, "centre_eV": -4.44, "lower_mark_eV": -5.5, "upper_mark_eV": -1.0}, "Tl 6p": {"electrons_per_atom": 0.9, "centre_eV": null, "lower_mark_eV": null, "upper_mark_eV": -1.6}, "La 5d": {"electrons_per_atom": 1.8, "centre_eV": null, "lower_mark_eV": null, "upper_mark_eV": -1.2}, "La 4f": {"electrons_per_atom": 0.2, "centre_eV": -1.37, "lower_mark_eV": -3.7, "upper_mark_eV": -0.7}, "Se 4p": {"electrons_per_atom": 4.6, "centre_eV": -1.93, "lower_mark_eV": -3.5, "upper_mark_eV": -1.0}}, "shares_within_0.3_eV_of_the_valence_band_top_percent": {"Se 4p": 68, "Tl 6s": 19, "La 4f": 7, "La 5d": 2, "Tl 6p": 1, "the rest": 2}, "shares_within_0.3_eV_of_the_conduction_band_bottom_percent": {"La 5d": 43, "Tl 6p": 22, "La 4f": 17, "Se 4p": 11, "the rest": 8}, "shares_of_the_highest_filled_state_percent": {"Se 4p": 69, "Tl 6s": 21, "La 4f": 9, "the rest": 2}, "shares_of_the_lowest_empty_state_percent": {"La 5d": 71, "Se 4p": 14, "Tl 6p": 4, "the rest": 11}}, "ground_state": {"method": "r²SCAN+rVV10", "program": "our DFT code", "energy_above_hull_meV_per_atom": 7, "magnetic_order": "none"}, "notes_on_the_results": {"notes": ["Part of Tl 6p lies far down, among the s bands, which pull its lower mark down to −12.1 eV, and can pull its centre too, which comes out at −3.90 eV, so neither is given as a value.", "Part of La 5d lies far down, among the s bands, which pull its lower mark down to −11.1 eV, and can pull its centre too, which comes out at −3.00 eV, so neither is given as a value.", "The remaining notes are on the crystal's structure and ground state.", "The crystal lies 7 meV per atom above another structure of this formula, one built by analogy with a form of TlPrSe₂, in space group R-3m."]}, "run_times": {"this_property": ["Our DFT code, r²SCAN+rVV10 single point with density of states (8 atoms, 147 k-points, 900-point k-mesh for the density of states): 19 s on 16 vCPUs (Intel Xeon)."]}}